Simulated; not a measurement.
{"formula": "La3Te2S", "space_group": "P-3m1", "property": "Bader charges", "method": {"name": "r²SCAN+rVV10, with Bader's analysis of the density", "program": "our DFT code", "known_error": "In our tests on over 100 crystals, our DFT code's and VASP's mean charges of an element differed by 0.01 e in the median, and by about 0.3 e at most, in perchlorates, where our DFT code's match a calculation with all the electrons."}, "notes": ["A Bader charge is not an oxidation state: in a salt it's usually smaller, and in an alloy it also counts how the atoms share the space.", "Our own script averages the atoms' charges, and gives any maximum of the density on a bond between two like atoms of a non-metal or metalloid to those atoms.", "Electrons between the atoms, as in an electride, count as an atom's unless the density has a maximum there.", "The values leave out spin–orbit coupling."], "structure": {"cell": {"a": 4.377, "c": 11.103}, "sites": [["La", "1a", 0, 0, 0], ["La", "2d", "1/3", "2/3", 0.3611], ["Te", "2d", "1/3", "2/3", 0.821], ["S", "1b", 0, 0, 0.5]], "relaxed_in": "r²SCAN+rVV10", "starting_structure": "a calculated one from the Open Quantum Materials Database"}, "values": {"mean_charges_e": {"La": 1.5, "Te": -1.44, "S": -1.62}, "mean_basin_volumes_Å3": {"La": 24.2, "Te": 41.4, "S": 29.1}}, "ground_state": {"method": "r²SCAN+rVV10", "program": "our DFT code", "energy_above_hull_meV_per_atom": 22, "magnetic_order": "none"}, "run_times": {"this_property": ["Our DFT code, r²SCAN+rVV10 single point with Bader charges (6 atoms, 605 k-points): 26 s on 4 vCPUs (AMD EPYC)."]}}